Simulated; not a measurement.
{"formula": "BaTiRhP2", "space_group": "I-4m2", "property": "Bader charges", "method": {"name": "r²SCAN, with Bader's analysis of the density", "program": "our DFT code", "known_error": "In our tests on over 100 crystals, our DFT code's and VASP's mean charges of an element differed by 0.01 e in the median, and by about 0.3 e at most, in perchlorates, where our DFT code's match a calculation with all the electrons."}, "notes": ["A Bader charge is not an oxidation state: in a salt it's usually smaller, and in an alloy it also counts how the atoms share the space.", "Our own script averages the atoms' charges, and gives any maximum of the density on a bond between two like atoms of a non-metal or metalloid to those atoms.", "Electrons between the atoms, as in an electride, count as an atom's unless the density has a maximum there."], "structure": {"cell": {"a": 3.972, "c": 13.21}, "sites": [["Ba", "2a", 0, 0, 0], ["Ti", "2c", 0, 0.5, 0.25], ["Rh", "2d", 0, 0.5, 0.75], ["P", "4e", 0, 0, 0.3555]], "relaxed_in": "r²SCAN", "starting_structure": "a calculated one from the Alexandria database"}, "values": {"mean_charges_e": {"Ba": 1.35, "Ti": 1.51, "Rh": -0.48, "P": -1.19}, "mean_basin_volumes_Å3": {"Ba": 26.0, "Ti": 10.1, "Rh": 19.8, "P": 24.1}}, "ground_state": {"method": "r²SCAN", "program": "our DFT code", "energy_above_hull_meV_per_atom": 20, "magnetic_order": "none"}, "run_times": {"this_property": ["Our DFT code, r²SCAN single point with Bader charges (5 atoms, 972 k-points): 17 s on 4 vCPUs (AMD EPYC)."]}}